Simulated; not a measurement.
{"formula": "K2TlCeSe4", "space_group": "P2/m", "property": "relaxed structure and formation energy", "method": {"name": "r²SCAN+rVV10", "program": "dft", "known_error": "On compounds with a large volume per atom in our tests, it missed measured formation enthalpies by 0.06 eV per atom and volumes by 1.7% on average. Its competing phases and elements may have used any of our builds. Put on one zero, their energies agreed within 0.13 meV per atom in nine of ten, but about one magnetic run in fifty ended in another state."}, "notes": ["A learned potential took the relaxation's first steps, and DFT finished it. No distortion of lower symmetry was looked for, except any that an order of spins or orbitals brings, so the crystal may be unstable against one.", "The values with spin–orbit coupling rest on a further run, with no atom moved and the spins started along c. All the others leave it out.", "The hull is built from a list of measured and predicted phases of these elements, in the same method. Most of those were relaxed by a learned potential and then loosely by DFT, which in a few left the potential's cell as it was.", "Without spin–orbit coupling, which lowers free atoms of Tl, Pb, Bi and Po, the cohesive energy is too high.", "The states at the Fermi level are averaged over about 0.1 eV.", "A label such as K1 counts that element's sites, in the structure's order.", "The formation energy is relative to bcc K, hcp Tl, fcc Ce and trigonal Se.", "Our list of phases has no other structure of this formula, so none was compared.", "r²SCAN leaves the 4f electron of trivalent Ce at the Fermi level, which can make an insulator a metal. A partly filled 4f shell has several states in r²SCAN, and a calculation can end in one that is up to 0.1 eV per atom above the lowest.", "r²SCAN+rVV10 can give a metal moments that are too large, or that the real one lacks, and can choose the wrong order.", "The moment on Ce is the spin alone, without the orbital moment, which opposes the spin and is usually larger."], "caution": "Some of these results are doubtful; see the notes after them.", "values": {"formation_energy_eV_per_atom": -1.357, "energy_above_hull_meV_per_atom": 61, "cohesive_energy_eV_per_atom": 3.78, "band_gap_eV": 0.0, "states_at_fermi_level_per_eV_per_atom": 0.77, "unenhanced_sommerfeld_coefficient_mJ_per_K2_per_mol_of_atoms": 1.82, "density_g_per_cm3": 5.13, "volume_Å3_per_atom": 29.87, "magnetic_order": "ferromagnetic", "kind_of_order_is_decided_in_this_method": false, "net_moment_μB_per_formula_unit": 0.71, "formation_energy_with_spin_orbit_eV_per_atom": -1.348, "band_gap_with_spin_orbit_eV": 0.0, "states_at_fermi_level_with_spin_orbit_per_eV_per_atom": 0.77, "dimensions_of_bonding": 3, "is_polar": false, "nearest_neighbours_Å": {"Tl–Se": 2.9, "Ce–Se": 2.93, "K–Se": 3.26}, "neighbours": {"K1": "6 Se (4 at 3.28 and 2 at 3.33 Å) [KSe₆ octahedron, angles 81 to 99°]", "K2": "6 Se (2 at 3.26 and 4 at 3.31 Å) [KSe₆ octahedron, angles 80 to 100°]", "Tl": "6 Se (4 at 2.90 and 2 at 3.03 Å) [TlSe₆ octahedron, angles 86 to 94°]", "Ce": "6 Se (4 at 2.93 and 2 at 2.97 Å) [CeSe₆ octahedron, angles 87 to 93°]", "Se1": "2 Tl at 2.90 Å, 1 Ce at 2.97 Å and 3 K (2 at 3.31 and 1 at 3.33 Å)", "Se2": "2 Ce at 2.93 Å, 1 Tl at 3.03 Å and 3 K (1 at 3.26 and 2 at 3.28 Å)"}, "lowest_mixture_of_other_formulas": [{"formula": "KCeSe2", "space_group": "R-3m", "share_of_atoms": 0.5, "formation_energy_eV_per_atom": -2.028, "structure_is_by_analogy": true}, {"formula": "KTlSe2", "space_group": "I4/mcm", "share_of_atoms": 0.5, "formation_energy_eV_per_atom": -0.808, "structure_is_from": "the Materials Project"}], "energy_above_that_mixture_meV_per_atom": 61}, "structure": {"cell": {"a": 7.395, "b": 4.244, "c": 8.037, "beta": 108.67}, "sites": [["K", "1a", 0, 0, 0], ["K", "1e", 0.5, 0.5, 0], ["Tl", "1f", 0, 0.5, 0.5], ["Ce", "1g", 0.5, 0, 0.5], ["Se", "2m", 0.2328, 0, 0.7079], ["Se", "2n", 0.2685, 0.5, 0.2834]], "relaxed_in": "r²SCAN+rVV10", "before_relaxation": {"source": "a calculated one from the Alexandria database", "space_group": "P2/m", "cell": {"a": 7.631, "b": 4.327, "c": 8.064, "beta": 108.45}, "sites": [["K", "1a", 0, 0, 0], ["K", "1e", 0.5, 0.5, 0], ["Tl", "1f", 0, 0.5, 0.5], ["Ce", "1g", 0.5, 0, 0.5], ["Se", "2m", 0.2551, 0, 0.7071], ["Se", "2n", 0.2827, 0.5, 0.2911]]}}, "notes_on_the_results": {"notes": ["Through its 6 Se, Tl shares edges with 2 Tl and 4 Ce. Through its 6 Se, Ce shares edges with 4 Tl and 2 Ce. That count leaves out K.", "The magnetic order is undecided, since the lowest states are too close to rank with confidence."]}, "run_times": {"relaxation_and_ground_state": ["The learned potential PET-MAD, first guess at the structure, which DFT may not use (8 atoms): 18 s on 4 vCPUs (AMD EPYC).", "r²SCAN+rVV10 single point, 2 runs (8 atoms): 13 s (140 k-points, light settings) and 27 s (36 k-points, spin-polarised) on 4 vCPUs (Intel Xeon).", "r²SCAN+rVV10 relaxation (8 atoms, 168 k-points, spin-polarised, 6 steps): 3.0 min on 16 vCPUs (Intel Xeon).", "r²SCAN+rVV10 single point, 14 runs (spin-polarised): from 20 s (8 atoms, 144 k-points, light settings) to 3.0 min (16 atoms, 192 k-points) on 16 vCPUs (Intel Xeon), summing to 13 min.", "r²SCAN+rVV10 single point with band energies (8 atoms, 384 k-points, bands at 274 k-points, spin-polarised): 2.6 min on 16 vCPUs (Intel Xeon).", "r²SCAN+rVV10 single point with density of states (8 atoms, 80 k-points, 640-point k-mesh for the density of states, spin-polarised): 57 s on 16 vCPUs (Intel Xeon).", "r²SCAN+rVV10+SOC single point with density of states (8 atoms, 80 k-points, 640-point k-mesh for the density of states): 6.2 min on 16 vCPUs (Intel Xeon).", "Together these used 7.0 vCPU-hours."]}}